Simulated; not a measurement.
{"property": "how strain changes a hop's barrier", "host": "hcp Ru", "formula": "Ru", "defect": "Ag on a site of Ru paired with a vacancy of Ru", "symbol": "Ag_Ru–v_Ru", "method": "Plane-wave PAW DFT, in a supercell of 96 sites with 4×4×4 k-points, Methfessel–Paxton smearing of 0.2 eV and the defect's own symmetry, at 0 K and without vibrations, dispersion or spin–orbit coupling. The starts are the lowest form and the highest saddle of the lowest path for long-range travel that a search with elastic bands had found in r²SCAN, without strain and with an older build. That path keeps the vacancy within 3.8 Å of the guest. PBEsol relaxed the atoms to 0.005 eV/Å without strain, and to 0.01 at each strain of the series. The saddle, to twice those forces, came from a minimum-mode search on 2×2×2 k-points that tested its curvature and order once but not its ends, and was mostly followed by relaxations across that mode and our own Newton steps along it. r²SCAN and RPBE each moved the atoms again, without strain. Each method has its own lattice and elastic constants, and its cutoff's middle is 390 eV in PBEsol, 450 eV in r²SCAN and 390 eV in RPBE. Each relaxed cell was searched for lower electronic states of that symmetry. A strained one starts from the unstrained structure and magnetic order, so another form may come lower under strain. Dipoles come from the stress less the perfect supercell's, averaged over the defect's own symmetry.", "known_error": "This kind missed its check against measurements. The main methods missed five measured migration volumes, all small and four of them in metals, by 93% of their mean size on average, and one in its sign. PBEsol came within 15% on average of ten activation volumes of diffusion in Cu, Ag, Au and Al, but those are mostly the vacancy's formation. Five interstitials' anisotropies at rest in bcc metals came within 4% on average, though four were measured only as one range. No compound or saddle's anisotropy was checked. The k-mesh suits the barrier and the migration volume, in which its error mostly cancels, but is coarse for each state's own relaxation volume and dipole. ", "definitions": "Strain and stress are positive in tension. The conventional cell's a lies along x and its b in the plane of x and y, and tensors are listed as xx, yy, zz, yz, xz and xy. The elastic dipole is minus the formation energy's slope in the strain, with the atoms' chemical potentials fixed. The relaxation volume is that energy's slope in the pressure, where 1 Å³ is 6.24 meV/GPa. It's the crystal's change of volume at a fixed number of sites. An atom's listed neighbours are only its nearest, and may leave out bonds that are over about a tenth longer. So these volumes and the series leave out the new site that a vacancy's atom may take elsewhere, which its formation volume and enthalpy would include. The barrier is the saddle's energy over the lowest form's, which needn't lie beside it, and leaves out the defect's formation. The migration dipole is the saddle's less the mean over the lowest form's orientations, and a positive migration volume means that pressure raises the barrier. Under biaxial strain the crystal is a film on the named plane with a free face, and under uniaxial stress a bar along the named direction with free sides, both by linear elasticity. Slopes are for the printed orientation under each equivalent plane or direction. The series takes at each sign the one that lowers the energy most, as if the defect could turn, and does so for the form and the saddle separately, so it gives the easiest copy of this hop, which needn't be enough for long-range travel. The barrier's slopes hold only while a strain splits the lowest form's orientations by less than kT.", "notes": ["In this host the slopes under biaxial strain or uniaxial stress may depend on the k-mesh. In three of eight repeats on a finer k-mesh in non-cubic metals, a single defect's slope under biaxial strain or uniaxial stress moved by 12 to 17%, while its volume held.", "Another path's top lay within 0.15 eV of this saddle, and could come lower under strain."], "host_crystal": {"space_group": "P6_3/mmc", "a_b_c_Å": {"PBEsol": [2.691, 2.691, 4.247], "r²SCAN": [2.704, 2.704, 4.262], "RPBE": [2.734, 2.734, 4.312]}, "volume_per_atom_Å3": {"PBEsol": 13.32, "r²SCAN": 13.49, "RPBE": 13.96}, "bulk_modulus_GPa": {"PBEsol": 347, "r²SCAN": 338, "RPBE": 296}, "elastic_constants_in_PBEsol_GPa": {"C11": 630, "C12": 203, "C13": 189, "C33": 711, "C44": 209, "C66": 214}}, "lowest_form": {"structure_in_PBEsol": {"point_group_within_0.04_Å": "m", "in_words": "One Ag has 11 Ru at 2.66 to 2.83 Å, and lies on a site of Ru, which in the perfect crystal has 12 neighbours at a mean 2.66 Å. A site of Ru, which in the perfect crystal has 12 neighbours at a mean 2.66 Å, is empty, with 11 Ru at 2.60 to 2.71 Å and 1 Ag at 2.61 Å from its middle.", "nearest_atoms_Å": ["Ag 0.65 -1.13 0.00", "Ru -0.66 2.65 2.11", "Ru -0.66 2.65 -2.11", "Ru -1.97 0.37 2.11", "Ru -1.97 0.37 -2.11", "Ru 0.68 0.39 2.18", "Ru 0.68 0.39 -2.18", "Ru -0.67 -1.98 2.16", "Ru -0.67 -1.98 -2.16", "Ru 0.69 3.45 0.00", "Ru -3.33 1.13 0.00", "Ru 2.06 1.17 0.00", "Ru -2.00 3.46 0.00", "Ru -2.04 -1.21 0.00", "Ru 2.04 -1.99 2.16", "Ru 2.04 -1.99 -2.16", "Ru 3.41 -1.21 0.00", "Ru -0.66 -3.55 0.00", "Ru 2.06 -3.59 0.00"]}, "Bader_charges_and_volumes_in_PBEsol": "Ag -0.15 e and 14.7 Å³", "elastic_dipole_eV": {"PBEsol": [-3.7, -3.5, -0.3, 0.0, 0.0, 0.1], "r²SCAN": [-3.0, -2.8, 0.3, 0.0, 0.0, 0.1], "RPBE": [-1.8, -1.8, 1.8, 0.0, 0.0, 0.3]}, "relaxation_volume_Å3": {"PBEsol": -1.2, "r²SCAN": -0.9, "RPBE": -0.4}}, "saddle": {"structure_in_PBEsol": {"point_group_within_0.04_Å": "1", "in_words": "One Ag has 11 Ru at 2.56 to 2.80 Å, and lies on a site of Ru, which in the perfect crystal has 12 neighbours at a mean 2.66 Å. One Ru lies between the sites, with 3 Ru at 2.34 to 2.44 Å and 1 Ag at 2.56 Å. A site of Ru, which in the perfect crystal has 12 neighbours at a mean 2.66 Å, is empty, with 10 Ru at 2.57 to 2.85 Å and 1 Ag at 2.70 Å from its middle. A site of Ru, which in the perfect crystal has 12 neighbours at a mean 2.66 Å, is empty, with 10 Ru at 2.60 to 2.81 Å and 1 Ag at 2.78 Å from its middle.", "nearest_atoms_Å": ["Ag -1.61 0.31 -0.83", "Ru 0.64 -0.16 0.30", "Ru 2.66 -0.50 1.43", "Ru -0.22 -2.12 -0.87", "Ru 1.19 1.97 1.38", "Ru 1.14 0.30 3.39", "Ru -0.18 -1.98 3.44", "Ru 2.47 -0.44 -2.91", "Ru 1.15 1.83 -2.91", "Ru -1.50 0.30 3.45", "Ru -2.92 -0.48 -2.98", "Ru -0.17 -0.46 -2.96", "Ru -2.88 -0.47 1.37", "Ru -1.53 1.88 -2.98", "Ru 1.15 -2.76 1.31", "Ru 2.48 -1.99 -0.79", "Ru -1.50 1.86 1.35", "Ru 2.50 2.63 -0.80", "Ru -2.90 2.67 -0.80", "Ru -0.17 2.64 -0.79"]}, "Bader_charges_and_volumes_in_PBEsol": "Ag -0.19 e and 14.1 Å³; Ru +0.09 e and 16.3 Å³", "elastic_dipole_eV": {"PBEsol": [5.3, -0.2, 3.5, 2.7, 6.5, 3.0], "r²SCAN": [6.1, 0.8, 4.5, 2.4, 6.2, 2.7], "RPBE": [6.4, 1.5, 5.3, 2.3, 5.8, 2.5]}, "relaxation_volume_Å3": {"PBEsol": 1.3, "r²SCAN": 1.8, "RPBE": 2.4}}, "hop": {"largest_moves_between_its_ends": "Ru by (-1.4, -0.8, 2.2) Å", "barrier_eV": {"PBEsol": 2.48, "r²SCAN": 2.41, "RPBE": 2.24}, "migration_dipole_eV": {"PBEsol": [8.8, 3.3, 3.8, 2.7, 6.5, 3.0], "r²SCAN": [9.0, 3.7, 4.2, 2.4, 6.2, 2.7], "RPBE": [8.2, 3.4, 3.6, 2.3, 5.8, 2.5]}, "migration_volume_Å3": {"PBEsol": 2.5, "r²SCAN": 2.7, "RPBE": 2.8}, "slopes_of_the_barrier": {"meV_per_%_of_biaxial_strain": {"(0 0 1)": {"PBEsol": -102, "r²SCAN": -104, "RPBE": -97}}, "meV_per_%_of_strain_under_uniaxial_stress": {"[1 0 0]": {"PBEsol": -72, "r²SCAN": -72, "RPBE": -66}, "[1 1 0]": {"PBEsol": -53, "r²SCAN": -51, "RPBE": -48}, "[0 1 0]": {"PBEsol": 13, "r²SCAN": 8, "RPBE": 6}}}, "classical_rates_with_an_assumed_prefactor_of_1e13_per_s": {"at_400_°C": {"log10_of_hops_per_s": {"PBEsol": -5.6, "r²SCAN": -5.0, "RPBE": -3.7}, "factor_at_1_GPa_of_pressure": {"PBEsol": 0.77, "r²SCAN": 0.75, "RPBE": 0.74}, "range_of_the_methods_in_decades": 1.8}}}, "agreement_of_the_methods": "Each of the defect's volumes and slopes has 3 methods. Of the 7 that aren't close to zero, they agree on every sign, and their range is a median 11% of the largest size.", "series_in_PBEsol": {"hydrostatic_pressure": {"volume_change_%": [-1.5, 0.0, 1.5], "pressure_GPa": [5.41, 0.0, -5.01], "lowest_form": {"mean_distance_from_Ag_to_its_11_nearest_Ru_Å": [2.693, 2.71, 2.727], "mean_distance_from_an_empty_site_of_Ru_to_its_neighbours_Å": [2.632, 2.65, 2.668]}, "saddle": {"mean_distance_from_Ag_to_its_11_nearest_Ru_Å": [2.665, 2.683, 2.701], "mean_distance_from_an_empty_site_of_Ru_to_its_neighbours_less_any_that_has_left_its_site_Å": [2.678, 2.694, 2.711]}, "barrier_eV": [2.565, 2.483, 2.403]}, "biaxial_strain_on_(0 0 1)": {"strain_%": [-2.0, -1.0, 0.0, 1.0, 2.0], "stress_GPa": [-16.55, -7.79, 0.0, 6.87, 12.88], "volume_change_per_unit_strain": 1.47, "lowest_form": {"mean_distance_from_Ag_to_its_11_nearest_Ru_Å": [2.684, 2.697, 2.71, 2.724, 2.739], "mean_distance_from_an_empty_site_of_Ru_to_its_neighbours_Å": [2.621, 2.635, 2.65, 2.665, 2.68]}, "saddle": {"mean_distance_from_Ag_to_its_11_nearest_Ru_Å": [2.649, 2.666, 2.683, 2.701, 2.72], "mean_distance_from_an_empty_site_of_Ru_to_its_neighbours_less_any_that_has_left_its_site_Å": [2.662, 2.677, 2.694, 2.71, 2.728]}, "barrier_eV": [2.63, 2.573, 2.483, 2.372, 2.246]}, "uniaxial_stress_along_[1 0 0]_unless_another_is_named": {"strain_%": [-1.0, 0.0, 1.0], "stress_GPa": [-5.65, 0.0, 5.15], "volume_change_per_unit_strain": 0.54, "lowest_form": {"direction": ["[1 0 0]", null, "[1 1 0]"], "mean_distance_from_Ag_to_its_11_nearest_Ru_Å": [2.704, 2.71, 2.718], "mean_distance_from_an_empty_site_of_Ru_to_its_neighbours_Å": [2.644, 2.65, 2.655]}, "saddle": {"direction": ["[0 1 0]", null, "[1 0 0]"], "mean_distance_from_Ag_to_its_11_nearest_Ru_Å": [2.674, 2.683, 2.688], "mean_distance_from_an_empty_site_of_Ru_to_its_neighbours_less_any_that_has_left_its_site_Å": [2.687, 2.694, 2.7]}, "barrier_eV": [2.465, 2.483, 2.411]}}, "run_times": ["PBEsol relaxation and search for lower states of the perfect supercell, in the DFT code (96 atoms): 56 s on 32 vCPUs (AMD EPYC).", "PBEsol relaxation and search for lower states, in the DFT code (95 atoms): 804 s on 32 vCPUs (Intel Xeon).", "PBEsol relaxations and searches for lower states under strain of the perfect supercell, in the DFT code, 5 runs (96 atoms): 111 to 219 s each on 32 vCPUs (AMD EPYC).", "PBEsol relaxations and searches for lower states under strain, in the DFT code, 3 runs (95 atoms): 871 to 1,798 s each on 32 vCPUs (AMD EPYC, Intel Xeon).", "PBEsol saddle search, in the DFT code (95 atoms): 473 s on 32 vCPUs (AMD EPYC).", "PBEsol saddle search and search for lower states, in the DFT code (95 atoms): 657 s on 32 vCPUs (AMD EPYC).", "PBEsol saddle searches and searches for lower states under strain, in the DFT code, 3 runs (95 atoms): 1,105 to 1,958 s each on 32 vCPUs (AMD EPYC).", "r²SCAN relaxation and search for lower states of the perfect supercell, in the DFT code (96 atoms): 87 s on 32 vCPUs (AMD EPYC).", "r²SCAN relaxation and search for lower states, in the DFT code (95 atoms): 571 s on 32 vCPUs (AMD EPYC).", "r²SCAN saddle search and search for lower states, in the DFT code (95 atoms): 1,238 s on 32 vCPUs (AMD EPYC).", "RPBE relaxation and search for lower states of the perfect supercell, in the DFT code (96 atoms): 60 s on 32 vCPUs (AMD EPYC).", "RPBE relaxation and search for lower states, in the DFT code (95 atoms): 631 s on 32 vCPUs (AMD EPYC).", "RPBE saddle search and search for lower states, in the DFT code (95 atoms): 644 s on 32 vCPUs (AMD EPYC)."]}